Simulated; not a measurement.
{"formula": "PrTmS3", "space_group": "P2_1/m", "property": "effective masses", "method": {"name": "r²SCAN without spin–orbit coupling or phonons, as the bare bands' conductivity masses, averaged over each edge's carriers at 300 K", "program": "Our DFT code and BoltzTraP2 26.3.1", "known_error": "We have no test with 4f electrons in the core, and in our tests against HSE06 with spin–orbit coupling, r²SCAN's mean masses were 8% off for the electrons of 12 semiconductors and 13% off for the holes of nine, which were mostly too light."}, "notes": ["A carrier's mass is the harmonic mean over directions.", "The distance to the next band is the least at one k-point, among the states within 0.1 eV of the edge.", "Real 4f levels, which are left out, can lie within the gap, and then take the place of a band edge.", "The remaining notes are on the crystal's structure and ground state.", "A real form can lie above another if it is made at high pressure or temperature. DFT can also misrank two forms, as r²SCAN puts rutile above anatase, and hcp Co above bcc.", "Pr and Tm are calculated as trivalent, with their 4f electrons held in the core, so those moments and levels are left out. Their PAW files are pslibrary's, regenerated with an added f projector that was set by agreement with VASP.", "Tm's empty 4f level may really lie below the conduction band, and narrow the gap."], "structure": {"cell": {"a": 11.027, "b": 3.96, "c": 21.493, "beta": 101.4}, "sites": [["Pr", "2e", 0.0895, 0.25, 0.3641], ["Pr", "2e", 0.2015, 0.25, 0.0367], ["Pr", "2e", 0.3079, 0.25, 0.2335], ["Pr", "2e", 0.6963, 0.25, 0.2658], ["Tm", "2e", 0.0298, 0.25, 0.8509], ["Tm", "2e", 0.1814, 0.25, 0.5459], ["Tm", "2e", 0.4467, 0.25, 0.9166], ["Tm", "2e", 0.5223, 0.25, 0.5871], ["S", "2e", 0.0357, 0.25, 0.2289], ["S", "2e", 0.1264, 0.25, 0.6624], ["S", "2e", 0.254, 0.25, 0.8247], ["S", "2e", 0.3647, 0.25, 0.4646], ["S", "2e", 0.4549, 0.25, 0.1345], ["S", "2e", 0.4945, 0.25, 0.7192], ["S", "2e", 0.6422, 0.25, 0.014], ["S", "2e", 0.6572, 0.25, 0.4017], ["S", "2e", 0.7475, 0.25, 0.6725], ["S", "2e", 0.7961, 0.25, 0.8649], ["S", "2e", 0.9147, 0.25, 0.5358], ["S", "2e", 0.9419, 0.25, 0.0563]], "relaxed_in": "r²SCAN", "starting_structure": "a calculated one from the Materials Project"}, "values": {"electron_mass_mₑ": 0.45, "electron_masses_by_direction_mₑ": {"along b": 0.33, "at 21° from a": 0.53, "at 3° from [101]": 0.57}, "electron_density_of_states_mass_mₑ": 0.44, "effective_density_of_conduction_states_at_300_K_per_cm3": 7.4e+18, "conduction_bottom_at": "Γ", "distance_to_the_next_conduction_band_eV": 0.21, "hole_mass_mₑ": 0.8, "hole_masses_by_direction_mₑ": {"at 15° from the normal to the bc plane": 0.43, "along b": 1.3, "at 15° from c": 1.6}, "hole_density_of_states_mass_mₑ": 0.83, "effective_density_of_valence_states_at_300_K_per_cm3": 1.9e+19, "valence_top_at": "Γ", "distance_to_the_next_valence_band_eV": 0.05}, "ground_state": {"method": "r²SCAN", "program": "our DFT code", "energy_above_hull_meV_per_atom": 8, "magnetic_order_without_4f_moments": "none"}, "notes_on_the_results": {"notes": ["The remaining notes are on the crystal's structure and ground state.", "The crystal lies 8 meV per atom above another structure of this formula, one built by analogy with a form of PrLuS₃, in space group Cmcm.", "At its size, the gap in r²SCAN is typically 20 to 40% too narrow, by our tests, and can be under half the real one."]}, "run_times": {"this_property": ["Our DFT code, r²SCAN single point with band energies, 6 runs (40 atoms, 24 k-points): from 26 s (bands at 25 k-points) to 1.9 min (bands at 320 k-points) on 16 vCPUs (AMD EPYC), summing to 6.7 min.", "BoltzTraP2, band interpolation and Boltzmann transport (40 atoms, 8 bands, 242 irreducible k-points): 9 s on 4 vCPUs (Intel Xeon).", "Together these used 1.8 vCPU-hours."]}}